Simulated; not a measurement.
{"formula": "Ba2ZnTeO6", "space_group": "R-3m", "property": "surface energy and band edges", "of": {"face": "(1 0 -1 1)", "terminations": ["Ba, with O at 0.13 Å and 2 O at 1.29 Å beneath it as cut", "BaO, with 2 O at 0.41 Å and Te at 1.37 Å beneath it as cut"]}, "method": {"name": "r²SCAN on a slab", "program": "dft"}, "notes": ["The cut isn't flat, but goes round some atoms.", "The cut breaks 31.7 Ba–O (2.81 to 3.18 Å) and 5.3 Zn–O (2.01 Å) bonds per nm², for the two new faces together.", "The slab's two sides differ, so its energy and stress are their means, and any pair of numbers is in the order of the terminations.", "The slab is bare and stoichiometric. A learned potential (PET-OMat) chose its cut.", "The values leave out spin–orbit coupling.", "The remaining notes are on the crystal's structure and ground state.", "The gap in r²SCAN is typically 20 to 30% too narrow, by our tests."], "caution": "Some of these results are doubtful; see the notes after them.", "values": {"mean_surface_energy_J_per_m2": null, "ionisation_energy_eV": null, "electron_affinity_eV": null}, "structure": {"cell": {"a": 5.835, "c": 28.715}, "sites": [["Ba", "6c", 0, 0, 0.1276], ["Ba", "6c", 0, 0, 0.2812], ["Zn", "6c", 0, 0, 0.4032], ["Te", "3a", 0, 0, 0], ["Te", "3b", 0, 0, 0.5], ["O", "18h", 0.1531, 0.8469, 0.4598], ["O", "18h", 0.1553, 0.8447, 0.0391]], "relaxed_in": "r²SCAN", "starting_structure": "a calculated one from the Materials Cloud three-dimensional crystals database, as copied in the data set Massive Atomic Diversity", "slab": {"atoms": 100, "thickness_A": 24.9, "surface_cell": {"a": 5.84, "b": 10.15, "gamma": 106.7}}}, "ground_state": {"method": "r²SCAN", "program": "dft", "energy_above_hull_meV_per_atom": 0, "magnetic_order": "none"}, "notes_on_the_results": {"notes": ["As cut, the slab has an electric field inside, from a polar cut or from charge that passes between its sides, and it wasn't relaxed. Another termination of this face needn't have one. Such a field tilts a slab's levels, and makes its energy depend on its thickness. So its figures are unreliable, and none is given as a value."], "on_the_method": {"known_error": "None applies, since it gives no value."}}, "run_times": {"this_property": ["The learned potential PET-OMat, first guess at the structure, which DFT may not use (20 atoms): 11 s on 4 vCPUs (AMD EPYC).", "The learned potential PET-OMat, screening and relaxations of candidate slabs, 3 runs (at most 128 atoms): from 3.0 min (1 face) to 16 min (14 faces) on 16 vCPUs, summing to 25 min.", "r²SCAN relaxation in a fixed cell, 6 runs (cell with vacuum): from 32 s (60 atoms, 6 k-points, 5 steps) to 5.8 min (200 atoms, 8 k-points, 7 steps) on 16 vCPUs, summing to 13 min.", "r²SCAN single point, 18 runs: from 10 s (40 atoms, 24 k-points) to 8.1 min (120 atoms, 60 k-points, cell with vacuum) on 16 vCPUs, summing to 33 min.", "r²SCAN single point, 2 runs (20 atoms): 11 s (48 k-points) and 11 s (40 k-points) on 4 vCPUs (AMD EPYC).", "r²SCAN single point with band energies, 3 runs (cell with vacuum): from 95 s (100 atoms, 8 k-points, bands at 18 k-points) to 7.7 min (200 atoms, 10 k-points, bands at 13 k-points) on 16 vCPUs (AMD EPYC), summing to 14 min.", "r²SCAN single point with band energies, 2 runs (20 atoms, bands at 1 k-point): 6 s (32 k-points) and 7 s (36 k-points) on 4 vCPUs.", "HSE06 single point (20 atoms, 32 k-points): 17 s on 16 vCPUs (AMD EPYC).", "HSE06 single point, 3 runs (cell with vacuum): from 97 s (60 atoms, 6 k-points) to 4.3 min (120 atoms, 3 k-points) on 16 vCPUs (AMD EPYC), summing to 8.1 min.", "Together these used 25 vCPU-hours.", "These runs were for 4 cuts of its faces together."]}}